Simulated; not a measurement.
{"formula": "YTaN2", "space_group": "R-3m", "property": "band gap", "method": {"name": "HSE06, without phonons or spin–orbit coupling, but for the values that name the coupling", "program": "dft", "known_error": "In our tests HSE06 closed several narrow gaps, of up to 0.3 eV, and an optical one of 0.75 eV. A zero can also be false where the real crystal has a lower symmetry."}, "notes": ["The calculation keeps the crystal's symmetry, so it could miss a gap that needs orbitals or charges to order, or atoms to pair."], "caution": "The crystal's structure or ground state is in some doubt; see the notes after the results.", "values": {"band_gap_eV": 0.0, "band_gap_with_spin_orbit_eV": 0.0}, "structure": {"cell": {"a": 3.235, "c": 16.092}, "sites": [["Y", "3a", 0, 0, 0], ["Ta", "3b", 0, 0, 0.5], ["N", "6c", 0, 0, 0.2401]], "relaxed_in": "r²SCAN", "starting_structure": "a calculated one from the Alexandria database"}, "ground_state": {"method": "r²SCAN", "program": "dft", "energy_above_hull_meV_per_atom": 110, "band_gap_eV": 0.0, "band_gap_with_spin_orbit_eV": 0.0, "magnetic_order": "none"}, "notes_on_the_results": {"notes": ["When HSE06 is made self-consistent with spin–orbit coupling, there is still no gap.", "The remaining notes are on the crystal's structure and ground state.", "Another structure of this formula, one built by analogy with a form of ScTaN₂, in space group P6_3/mmc, lies 86 meV per atom below the crystal."]}, "run_times": {"this_property": ["HSE06 single point with band energies (4 atoms, 432 k-points, bands at 7 k-points): 13 s on 16 vCPUs (AMD EPYC).", "HSE06 single point (4 atoms, 432 k-points): 8 s on 16 vCPUs (AMD EPYC).", "r²SCAN+SOC single point with band energies (4 atoms, 500 k-points, with a search for the band edges over many further k-points): 10 s on 4 vCPUs (AMD EPYC).", "HSE06+SOC single point with band energies (4 atoms, 432 k-points, bands at 4 k-points): 60 s on 16 vCPUs (AMD EPYC).", "Together these used 22 vCPU-minutes."]}}